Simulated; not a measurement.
{"formula": "Sr2YZn6", "space_group": "P6/mmm", "property": "orbital make-up of the electronic states", "method": {"name": "r²SCAN, with Löwdin's projections of the states", "program": "our DFT code", "known_error": "In our tests on 61 crystals, our DFT code and VASP agreed within 0.05 eV on a centre and 1 point on a share nine times in ten, but another choice of orbitals often changes a share by 10 to 60% of itself, and typically moves a centre by 0.1 eV, or by 0.3 for an early metal's d and 0.7 for a metal's p."}, "notes": ["Our DFT code projects the states on free atoms' orbitals, made orthogonal by Löwdin's method, and our own script averages over energy, so counts and shares are approximate.", "A shell's centre is the mean energy of the middle 80% of its filled states, over all its element's atoms, and its marks are the means around their 10% and 90% points. Its count includes its share of the bonds, so a formally empty shell has one too.", "In our tests against measurement (in arXiv:1505.05245 and arXiv:2007.11150), r²SCAN put the d states of Zn and Cd 1.6 to 3.2 eV too high.", "Energies are from the Fermi level, and states are counted down to −17 eV. A shell may have gaps between its marks, so its centre is a mean and needn't be a level. Weight in a distant band can pull a mark far out, and the centre too.", "Densities of states are of both spins, and are converged to about 5%, except beside narrow peaks and in dips. Those at the Fermi level are averaged over about 0.1 eV, so beside a steep edge they take in its tail.", "The empty d shell of Sr is projected on for the shares, and not for the counts.", "The d shells of Sr and Y are wide enough to take in part of the neighbours' states, so their weight in the filled states and at the Fermi level can be too high."], "caution": "Some of these results are doubtful; see the notes after them.", "structure": {"cell": {"a": 7.782, "c": 3.943}, "sites": [["Sr", "2c", "1/3", "2/3", 0], ["Y", "1a", 0, 0, 0], ["Zn", "6k", 0.3272, 0, 0.5]], "relaxed_in": "r²SCAN", "starting_structure": "a guess, made by putting other elements into a known structure and scaling its cell"}, "values": {"filled_shells": {"Y 4d": {"electrons_per_atom": 2.5, "centre_eV": -1.79, "lower_mark_eV": -5.3, "upper_mark_eV": -0.2}, "Zn 3d": {"electrons_per_atom": 10.0, "centre_eV": -7.31, "lower_mark_eV": -7.7, "upper_mark_eV": -7.0}}, "states_at_the_fermi_level_per_eV_per_atom": 0.75, "mean_states_per_eV_per_atom_in_ranges_from_the_fermi_level": {"−1.5 to 0 eV": 0.52, "−0.3 to 0 eV": 0.72, "0 to 0.3 eV": 0.83, "0 to 1.5 eV": 0.57}, "shares_at_the_fermi_level_percent": {"Sr 4d": 31, "Y 4d": 24, "Zn 3d": 1, "the rest": 44}, "states_at_the_fermi_level_per_eV_per_atom_of_its_element": {"Sr 4d": 1.04, "Y 4d": 1.61, "Zn 3d": 0.008}}, "ground_state": {"method": "r²SCAN", "program": "our DFT code", "energy_above_hull_meV_per_atom": 65, "magnetic_order": "none"}, "notes_on_the_results": {"notes": ["Within 1.5 eV of the Fermi level the density of states, per eV and atom and averaged over about 0.1 eV, is highest (0.85) at +0.15 eV. Within 1.5 eV of the Fermi level it is lowest (0.29) at −1.45 eV.", "The rest of the states lies in shells that aren't named, such as most elements' outer s, or in no orbital, as between the atoms. At the Fermi level it is so large that the named shells are a poor description. Most metals' empty p shells aren't projected on, so their neighbours' counts and shares take in part of that weight."]}, "run_times": {"this_property": ["Our DFT code, r²SCAN single point with density of states, 2 runs (9 atoms, 324 k-points, 1,700-point k-mesh for the density of states): 13 to 19 s each on 16 vCPUs (AMD EPYC).", "Of these, the runs added for the analysis of the shells (methods run: r²SCAN) used 3.5 vCPU-minutes.", "Of these, the runs added for the analysis of the Fermi level (methods run: r²SCAN) used 5.1 vCPU-minutes.", "A calculation may also rest on runs that weren't added for it."]}}